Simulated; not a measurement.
{"subject": "A step of wet etching: the Ge–Si bond of Ge(SiH₃)₂F–SiH₃, attacked in water by water, with 3 further water molecules", "context": "The cluster is a free molecule that stands for one site of SiGe, with no lattice to hold it. The etchant is met in rinses and every aqueous bath. Clusters and etchants are crossed systematically, so this needn't be a workable etch, and one step's rate isn't a film's etch rate.", "cluster_smiles": "[F][Ge:1]([SiH3])([SiH3])[SiH3:2]", "etchant_smiles": "[OH2:3]", "numbered_atoms": "1 is the centre, 2 leaves it, and 3 or an atom like it attacks. Protons on N, O, S and halogens are free to move, so the names are of the starting forms.", "total_charge": 0, "method": {"search": "A learned potential (OrbMol-v2), with a correction for the solvent that we fitted to DFT, searched at random for the complexes, intermediates and saddles, with protons passing directly or by way of the other molecules. It kept only paths on which the named etchant breaks the named bond, though a water may bind the centre too, and which leave the cluster's other bonds whole. So an attack by another of the molecules, on another bond or on a capping group may be faster. Most of that search ran on a quicker network that we taught to copy the potential, which then refined the lowest. All structures are closed shells, so no path by way of radicals, or of the solid's own electrons and holes, was searched.", "structures_and_vibrations": "B3LYP-D4 in PySCF, in a C-PCM continuum of water with SMD's radii (but at least 2 Å for metals), then converged the lowest candidates, followed each saddle downhill to both its ends by relaxations in short steps, and gave the vibrations, by differences of its forces. Its basis is def2-SVP on H to F, and def2-TZVP on heavier atoms without the main groups' f functions, with diffuse functions on N, chalcogens and halogens. Every structure, vibration and energy here is from DFT or beyond. ", "energies": "Final energies are single points by PySCF, in the def2-TZVPD basis with density fitting, in SMD's continuum of water at 25 °C, with SMD18's radii for Br and I and at least 2 Å for each metal. Elements past Kr have def2's scalar-relativistic core potentials, and there is no other relativity, no spin–orbit coupling and no counterpoise correction. The second continuum is C-PCM, with 1.2 times the van der Waals radii (1.32 Å for H, and at least 2.4 Å for metals) and no surface tensions. The values in a vacuum are on the same structures. There most ions with two or more negative charges don't bind their last electrons, which only the basis holds in. CCSD(T) is a composite estimate of its basis limit in a vacuum, with ωB97M-V's solvation energy added: Hartree–Fock in quadruple zeta, MP2's correlation extrapolated from triple and quadruple zeta (both by PySCF), and Psi4's DLPNO-CCSD(T) less its local MP2 in triple zeta, with its normal cut-offs, but for a tight one on pairs and looser ones on triples. The bases are jun-cc-pV(n+d)Z for H, B to F and Al to Cl, cc-pwCVnZ for the d block, and aug-cc-pwCVnZ less its highest diffuse shell for the heavier p block, with core potentials from Cu on. The d block's outer cores and the heavier p block's d shells are correlated, and other cores are frozen. On 14 small reactions of ours, the local approximation was 0.014 eV (0.6% of their mean size) from canonical CCSD(T) on average, and at most 0.04 eV (3%), and bound every complex a little too weakly.", "charges_and_bond_orders": "Charges, Wiberg's bond orders (both in intrinsic atomic orbitals) and frontier levels are ωB97M-V's in SMD. Atoms are numbered by their lines in that point's own structure, and angles are in degrees.", "free_energies": "A free energy adds to each method's energy the zero-point and thermal terms of a rigid rotor and harmonic oscillator, with Grimme's free-rotor entropy for soft modes, at 1 mol/L. Each state is the lowest arrangement that was found for it, with no symmetry number or entropy of conformers, so values are for one bond. Changes of conformer and of hydrogen bonds, the moves of protons away from an intermediate's centre or within the reactants' and products' complexes, and a metal's uptake of water are all taken to be fast.", "barriers_and_rates": "The barrier is the largest rise in free energy along the path, from the separate reactants, their complex, or any intermediate that is reached before that rise's top. B3LYP-D4, with estimated thermal terms, judges which minima off the path are so reached. But where such a minimum seemed deep enough to raise the barrier, and its way in lay within about 30 kJ/mol of that top, ωB97M-V at 25 °C settles it for all methods. Every method's barrier is along the path that is lowest by ωB97M-V, which needn't be its own lowest. Rates are Eyring's, with no tunnelling or recrossing. The continuum is that of pure water at 25 °C at every temperature, which is a rough stand-in for a hot or concentrated bath, and its own entropy is counted in the energy. Bringing molecules together costs a gas's entropy here, so a barrier from the separate reactants probably grows too fast with temperature, by roughly 15 kJ/mol in 100 K, and these rates give no reliable activation energy."}, "known_errors": "These calculations missed their check against measurements, in every method. On 31 measured rates of molecules in water, ωB97M-V's barriers are 13 kJ/mol (17%) off on average, which is over a hundredfold in rate. It orders 49 of 53 clearly different pairs of molecules' rates rightly, but its differences are about as far off as the measured ones are large. Against 19 etch rates of Si, Ge and their compounds, each taken as one site's barrier, it's 27 kJ/mol (30%) off, and orders only 16 of 21 clear pairs rightly, so it doesn't predict selectivities. Its 22 activation energies are 30 kJ/mol (51%) too low on average. No molecule tested an oxidation, fluoride's attack on Si, or any bond of Si or Ge but Si–O, and nothing tested HfO₂, ZrO₂, a low-k film or any III–V compound but AlN. For bonds of Ge, ωB97M-V rightly makes SiGe slower than Si in TMAH, but with a barrier 40 kJ/mol (46%) too high. That of Ge in H₂O₂ is 57 (83%) too high, which wrongly makes it slower than Si there, though it really etches far faster. In our own tests, three new searches in place of the one, with an earlier and less thorough way of following them up, moved 102 barriers by 4 kJ/mol (6%) on average, 13 of them by over 10, and by at most 26. Converging and vibrating the structures again in a triple-zeta basis on every atom moved 21 smaller cases' barriers by 1.2 kJ/mol (1.4%) on average, and by at most 4. The forces leave out the grid's response. Adding it, on a finer grid, moved 34 structures' free energies by 0.3 kJ/mol on average (0.4% of a typical barrier), and by at most 3.", "separate_reactants": {"about": "The zero of every level is the cluster alone at 1 mol/L, and the etchant together with its waters at 13.8 mol/L, which is pure water's 55.3 shared among such clusters, each in the continuum.", "cluster": {"centre": "Ge2", "centre's_charge": 0.37, "centre's_neighbours": [{"atoms": "Ge2–Si5", "group": "SiH₃, which leaves", "length_ang": 2.404, "bond_order": 0.96, "charge": 0.45}, {"atoms": "Ge2–F1", "group": "F", "length_ang": 1.836, "bond_order": 0.57, "charge": -0.61, "hydrogen_bonds_accepted": 0, "angle_from_the_leaving_atom": 103}, {"atoms": "Ge2–Si3", "group": "SiH₃", "length_ang": 2.404, "bond_order": 0.96, "charge": 0.44, "angle_from_the_leaving_atom": 115}, {"atoms": "Ge2–Si4", "group": "SiH₃", "length_ang": 2.403, "bond_order": 0.96, "charge": 0.45, "angle_from_the_leaving_atom": 116}], "highest_filled_eV": -9.621, "lowest_empty_eV": 0.574}, "etchant_with_its_waters": {"molecules": "4 H₂O", "highest_filled_eV": -11.552}}, "mechanism": "associative: the centre takes a new group, and the bond breaks afterwards", "lowest_path_found": [{"point": "the reactants' complex", "molecules": "GeSi₃H₉F + 4 H₂O", "free_energy_at_25_C_kJ_per_mol": {"ωB97M-V": 13.0, "PBE0-D3(BJ)": 16.1, "r²SCAN-D4": 14.6, "LC-ωPBE-D3(BJ)": 13.6, "ωB97M-V in C-PCM": 16.4}, "energy_without_thermal_terms_by_ωB97M-V_kJ_per_mol": -34.6, "centre": "Ge2", "centre's_charge": 0.37, "centre's_neighbours": [{"atoms": "Ge2–Si5", "group": "SiH₃, which leaves", "length_ang": 2.4, "bond_order": 0.97, "charge": 0.45}, {"atoms": "Ge2–F1", "group": "F", "length_ang": 1.862, "bond_order": 0.52, "charge": -0.64, "hydrogen_bonds_accepted": 0, "angle_from_the_leaving_atom": 102}, {"atoms": "Ge2–Si3", "group": "SiH₃", "length_ang": 2.398, "bond_order": 0.97, "charge": 0.45, "angle_from_the_leaving_atom": 117}, {"atoms": "Ge2–Si4", "group": "SiH₃", "length_ang": 2.404, "bond_order": 0.97, "charge": 0.44, "angle_from_the_leaving_atom": 116}], "imaginary_modes_counted_as_real_per_cm": ["13i"]}, {"point": "held point 1", "what": "No lower saddle was found for this part, in which Ge2–O6 forms. In its place this is the structure relaxed with Ge2–O6 held apart, from which DFT falls to the bonded side when it's let go.", "force_left_on_that_bond_eV_per_ang": 0.06, "free_energy_at_25_C_kJ_per_mol": {"ωB97M-V": 29.6, "PBE0-D3(BJ)": 36.3, "r²SCAN-D4": 34.9, "LC-ωPBE-D3(BJ)": 30.2, "ωB97M-V in C-PCM": 37.3}, "energy_without_thermal_terms_by_ωB97M-V_kJ_per_mol": -13.5, "centre": "Ge2", "centre's_charge": 0.37, "centre's_neighbours": [{"atoms": "Ge2–Si5", "group": "SiH₃, which leaves", "length_ang": 2.402, "bond_order": 0.96, "charge": 0.44}, {"atoms": "Ge2–F1", "group": "F", "length_ang": 1.85, "bond_order": 0.55, "charge": -0.62, "hydrogen_bonds_accepted": 0, "angle_from_the_leaving_atom": 99}, {"atoms": "Ge2–Si3", "group": "SiH₃", "length_ang": 2.403, "bond_order": 0.96, "charge": 0.45, "angle_from_the_leaving_atom": 118}, {"atoms": "Ge2–Si4", "group": "SiH₃", "length_ang": 2.406, "bond_order": 0.96, "charge": 0.44, "angle_from_the_leaving_atom": 118}, {"atoms": "Ge2–O6", "group": "OH₂", "length_ang": 3.458, "bond_order": 0, "charge": -0.86, "hydrogen_bonds_accepted": 0, "angle_from_the_leaving_atom": 82}]}, {"point": "intermediate 1", "what": "an adduct", "molecules": "GeSi₃H₁₁OF + 3 H₂O", "free_energy_at_25_C_kJ_per_mol": {"ωB97M-V": 12.8, "PBE0-D3(BJ)": 20.0, "r²SCAN-D4": 18.4, "LC-ωPBE-D3(BJ)": 13.6, "ωB97M-V in C-PCM": 22.0}, "energy_without_thermal_terms_by_ωB97M-V_kJ_per_mol": -25.5, "centre": "Ge2", "centre's_charge": 0.34, "centre's_neighbours": [{"atoms": "Ge2–Si5", "group": "SiH₃, which leaves", "length_ang": 2.395, "bond_order": 0.97, "charge": 0.45}, {"atoms": "Ge2–F1", "group": "F", "length_ang": 1.914, "bond_order": 0.45, "charge": -0.62, "hydrogen_bonds_accepted": 1, "angle_from_the_leaving_atom": 98}, {"atoms": "Ge2–Si3", "group": "SiH₃", "length_ang": 2.395, "bond_order": 0.97, "charge": 0.45, "angle_from_the_leaving_atom": 119}, {"atoms": "Ge2–Si4", "group": "SiH₃", "length_ang": 2.398, "bond_order": 0.97, "charge": 0.45, "angle_from_the_leaving_atom": 118}, {"atoms": "Ge2–O6", "group": "OH₂", "length_ang": 2.513, "bond_order": 0.17, "charge": -0.78, "hydrogen_bonds_accepted": 0, "angle_from_the_leaving_atom": 83}], "imaginary_modes_counted_as_real_per_cm": ["132i"]}, {"point": "saddle 1", "what": "Between the two ends of its descents, Ge2–Si5 breaks, H22 moves from O7 to O9 and H26 moves from O9 to Si5.", "unstable_mode_per_cm": "812i", "that_mode_mostly_changes": ["O9–H22", "O7–H22"], "free_energy_at_25_C_kJ_per_mol": {"ωB97M-V": 166.2, "PBE0-D3(BJ)": 160.3, "r²SCAN-D4": 154.5, "LC-ωPBE-D3(BJ)": 173.2, "ωB97M-V in C-PCM": 175.2}, "energy_without_thermal_terms_by_ωB97M-V_kJ_per_mol": 135.6, "centre": "Ge2", "centre's_charge": 0.88, "centre's_neighbours": [{"atoms": "Ge2–Si5", "group": "SiH₃, which leaves", "length_ang": 3.813, "bond_order": 0.03, "charge": -0.18}, {"atoms": "Ge2–F1", "group": "F", "length_ang": 1.812, "bond_order": 0.6, "charge": -0.6, "hydrogen_bonds_accepted": 0, "angle_from_the_leaving_atom": 175}, {"atoms": "Ge2–Si3", "group": "SiH₃", "length_ang": 2.409, "bond_order": 0.94, "charge": 0.46, "angle_from_the_leaving_atom": 73}, {"atoms": "Ge2–Si4", "group": "SiH₃", "length_ang": 2.411, "bond_order": 0.93, "charge": 0.44, "angle_from_the_leaving_atom": 74}, {"atoms": "Ge2–O7", "group": "OH₂", "length_ang": 1.869, "bond_order": 0.65, "charge": -0.74, "hydrogen_bonds_accepted": 0, "angle_from_the_leaving_atom": 88}], "other_changing_bonds": [{"atoms": "Si5–H26", "length_ang": 2.074, "bond_order": 0.34}, {"atoms": "O7–H22", "length_ang": 1.18, "bond_order": 0.45}, {"atoms": "O9–H22", "length_ang": 1.242, "bond_order": 0.39}, {"atoms": "O9–H26", "length_ang": 1.086, "bond_order": 0.56}]}, {"point": "the products' complex", "molecules": "GeSi₂H₇OF + SiH₄ + 3 H₂O", "free_energy_at_25_C_kJ_per_mol": {"ωB97M-V": 0.8, "PBE0-D3(BJ)": 14.7, "r²SCAN-D4": 5.1, "LC-ωPBE-D3(BJ)": 6.1, "ωB97M-V in C-PCM": 9.5}, "energy_without_thermal_terms_by_ωB97M-V_kJ_per_mol": -37.9, "centre": "Ge2", "centre's_charge": 0.9, "centre's_neighbours": [{"atoms": "Ge2–Si5", "group": "SiH₄, which leaves", "length_ang": 4.445, "bond_order": 0, "charge": 0.57}, {"atoms": "Ge2–F1", "group": "F", "length_ang": 1.821, "bond_order": 0.57, "charge": -0.61, "hydrogen_bonds_accepted": 0}, {"atoms": "Ge2–Si3", "group": "SiH₃", "length_ang": 2.407, "bond_order": 0.94, "charge": 0.43}, {"atoms": "Ge2–Si4", "group": "SiH₃", "length_ang": 2.413, "bond_order": 0.94, "charge": 0.41}, {"atoms": "Ge2–O7", "group": "OH", "length_ang": 1.809, "bond_order": 0.79, "charge": -0.85, "hydrogen_bonds_accepted": 1}]}], "barrier": {"at_25_C_kJ_per_mol": {"ωB97M-V": 166.2, "PBE0-D3(BJ)": 160.3, "r²SCAN-D4": 154.5, "LC-ωPBE-D3(BJ)": 173.2, "ωB97M-V in C-PCM": 175.2}, "range_over_the_methods_kJ_per_mol": 20.7, "that_range_as_percent_of_ωB97M-V's_barrier": 12, "by_ωB97M-V_it_runs": "from the separate reactants to saddle 1", "its_parts_by_ωB97M-V_kJ_per_mol": {"energy_in_a_vacuum": 156.7, "the_continuum": -21.0, "zero_point_energy": -14.3, "thermal_enthalpy": -0.9, "minus_T_times_entropy": 45.8}, "the_same_rise_by_the_structures'_B3LYP-D4_kJ_per_mol": 171.0}, "rates": [{"celsius": 25, "barrier_by_ωB97M-V_kJ_per_mol": 166.2, "log10_of_the_rate_per_second_in_pure_water": {"ωB97M-V": -16.3, "PBE0-D3(BJ)": -15.3, "r²SCAN-D4": -14.3, "LC-ωPBE-D3(BJ)": -17.5, "ωB97M-V in C-PCM": -17.9}}, {"celsius": 80, "barrier_by_ωB97M-V_kJ_per_mol": 175.0, "log10_of_the_rate_per_second_in_pure_water": {"ωB97M-V": -13.0, "PBE0-D3(BJ)": -12.1, "r²SCAN-D4": -11.3, "LC-ωPBE-D3(BJ)": -14.0, "ωB97M-V in C-PCM": -14.3}}, {"celsius": 160, "barrier_by_ωB97M-V_kJ_per_mol": 187.8, "log10_of_the_rate_per_second_in_pure_water": {"ωB97M-V": -9.7, "PBE0-D3(BJ)": -9.0, "r²SCAN-D4": -8.3, "LC-ωPBE-D3(BJ)": -10.5, "ωB97M-V in C-PCM": -10.8}}], "another_path": {"mechanism": "direct: no adduct of the new group was found to lie on the path", "points": ["the reactants' complex", {"point": "saddle 2", "what": "Between the two ends of its descents, Ge2–O9 forms, Ge2–Si5 breaks and H25 moves from O9 to Si5.", "unstable_mode_per_cm": "435i", "that_mode_mostly_changes": ["Si5–H25", "O9–H25"], "free_energy_at_25_C_kJ_per_mol": {"ωB97M-V": 171.0, "PBE0-D3(BJ)": 166.2, "r²SCAN-D4": 161.0, "LC-ωPBE-D3(BJ)": 179.4, "ωB97M-V in C-PCM": 177.4}, "energy_without_thermal_terms_by_ωB97M-V_kJ_per_mol": 141.4, "centre": "Ge2", "centre's_charge": 0.84, "centre's_neighbours": [{"atoms": "Ge2–Si5", "group": "SiH₃, which leaves", "length_ang": 3.534, "bond_order": 0.1, "charge": -0.14}, {"atoms": "Ge2–F1", "group": "F", "length_ang": 1.806, "bond_order": 0.61, "charge": -0.59, "hydrogen_bonds_accepted": 0, "angle_from_the_leaving_atom": 156}, {"atoms": "Ge2–Si3", "group": "SiH₃", "length_ang": 2.406, "bond_order": 0.94, "charge": 0.46, "angle_from_the_leaving_atom": 80}, {"atoms": "Ge2–Si4", "group": "SiH₃", "length_ang": 2.412, "bond_order": 0.93, "charge": 0.46, "angle_from_the_leaving_atom": 84}, {"atoms": "Ge2–O9", "group": "OH₂", "length_ang": 1.91, "bond_order": 0.57, "charge": -0.7, "hydrogen_bonds_accepted": 1, "angle_from_the_leaving_atom": 62}], "other_changing_bonds": [{"atoms": "Si5–H25", "length_ang": 2.056, "bond_order": 0.33}, {"atoms": "O9–H25", "length_ang": 1.097, "bond_order": 0.53}]}, "the products' complex"], "barrier_at_25_C_kJ_per_mol": {"ωB97M-V": 171.0, "PBE0-D3(BJ)": 166.2, "r²SCAN-D4": 161.0, "LC-ωPBE-D3(BJ)": 179.4, "ωB97M-V in C-PCM": 177.4}}, "net_reaction": {"about": "That bond's reaction with the neutral reagent, between separate molecules in the continuum with no explicit water, each at 1 mol/L but for water, which is pure. Against eight measured equilibria, ωB97M-V's net reactions are 28 kJ/mol (109%) too favourable for the four in which HF replaces a borate's OH, and 6 (47%) off on average for the rest.", "smiles": "O + [F][Ge]([SiH3])([SiH3])[SiH3] >> [OH][Ge]([F])([SiH3])[SiH3] + [SiH4]", "free_energy_at_25_C_kJ_per_mol": {"ωB97M-V": -25.7, "PBE0-D3(BJ)": -9.4, "r²SCAN-D4": -22.1, "LC-ωPBE-D3(BJ)": -15.6, "CCSD(T)": -18.8, "ωB97M-V in C-PCM": -26.7}, "energy_without_thermal_terms_by_ωB97M-V_kJ_per_mol": -9.7}, "other_saddles_or_held_points": {"about": "These are the structures' own B3LYP-D4 energies, with no thermal terms, above the reactants' complex. None is on the paths above.", "list": [{"between": ["the reactants' complex", "an adduct"], "is_a_saddle": true, "energy_kJ_per_mol": 61.9, "changing_bonds_ang": ["Ge–O 2.10", "O–H 1.54", "O–H 1.10", "O–H 1.36", "O–H 1.03"]}, {"between": ["the products' complex", "an intermediate with the bond broken and a new group on the centre"], "is_a_saddle": true, "energy_kJ_per_mol": 163.3, "changing_bonds_ang": ["O–H 1.24", "O–H 1.18"]}, {"between": ["an intermediate with the bond broken and a new group on the centre", "a side reaction's product"], "is_a_saddle": false, "energy_kJ_per_mol": 165.9, "changing_bonds_ang": ["Ge–Si 3.90"]}, {"between": ["intermediate 1", "an intermediate with the bond broken and a new group on the centre"], "is_a_saddle": false, "energy_kJ_per_mol": 166.8, "changing_bonds_ang": ["Ge–Si 3.90"]}, {"between": ["the products' complex", "an intermediate with the bond broken and a new group on the centre"], "is_a_saddle": true, "energy_kJ_per_mol": 179.1, "changing_bonds_ang": ["Ge–O 2.09", "Si–H 1.98", "O–H 1.13"]}, {"between": ["the reactants' complex", "an intermediate with the bond broken and a new group on the centre"], "is_a_saddle": false, "energy_kJ_per_mol": 184.6, "changing_bonds_ang": ["Ge–Si 3.91"]}, {"between": ["the reactants' complex", "an intermediate with the bond broken and a new group on the centre"], "is_a_saddle": true, "energy_kJ_per_mol": 191.0, "changing_bonds_ang": ["Ge–Si 3.17", "O–H 1.48", "O–H 1.04"]}]}, "starts_in_the_search": 8808, "doubts": ["Some of these results are doubtful; see the notes after them."], "series": ["Ge–SiH₃, with F or SiH₃ on the centre, in which what changes is the number of SiH₃ groups on the centre", "MF with three M′H₃ groups, one of which leaves, in which what changes is the elements M and M′", "Ge(SiH₃)₂F–SiH₃ with each etchant"], "structures_ang": {"the separate cluster": ["F 1.434 1.376 1.037", "Ge 0.258 0.251 0.186", "Si -0.240 -1.398 1.863", "Si 1.549 -0.556 -1.673", "Si -1.567 1.710 -0.377", "H -0.883 -0.749 3.033", "H 1.014 -2.068 2.290", "H -1.166 -2.399 1.275", "H 2.745 -1.278 -1.171", "H 0.705 -1.481 -2.471", "H 1.975 0.588 -2.517", "H -1.080 2.810 -1.246", "H -2.149 2.275 0.866", "H -2.597 0.920 -1.098"], "the reactants' complex": ["F -2.754 1.940 1.837", "Ge -1.240 1.031 1.244", "Si 0.490 2.634 1.674", "Si -1.807 0.679 -1.066", "Si -1.281 -0.925 2.635", "O 1.001 -0.315 0.462", "O 2.131 0.580 -1.813", "O 0.369 -2.716 -0.747", "O 1.090 -1.578 -3.147", "H -0.099 3.865 2.264", "H 1.178 2.988 0.407", "H 1.484 2.073 2.625", "H -1.885 -0.772 -1.365", "H -0.795 1.305 -1.952", "H -3.131 1.300 -1.329", "H -2.358 -0.792 3.650", "H -1.543 -2.131 1.809", "H 0.021 -1.087 3.330", "H 1.684 -0.417 1.142", "H 1.750 -2.140 -3.580", "H 1.660 1.373 -2.112", "H 1.467 0.073 -0.329", "H 0.556 -1.898 -0.226", "H 0.811 -2.079 -2.341", "H -0.590 -2.837 -0.682", "H 1.792 -0.152 -2.389"], "held point 1": ["F 1.711 -2.785 0.387", "Ge 1.105 -1.041 0.278", "Si 2.684 0.024 1.743", "Si 1.419 -0.640 -2.074", "Si -1.142 -1.362 1.065", "O 0.060 2.251 0.108", "O -0.242 1.393 2.787", "O -2.141 1.514 -1.457", "O -2.303 -1.028 -2.578", "H 4.039 -0.428 1.331", "H 2.440 -0.405 3.143", "H 2.615 1.501 1.645", "H 0.801 0.639 -2.495", "H 2.877 -0.601 -2.358", "H 0.811 -1.763 -2.831", "H -1.952 -0.129 0.971", "H -1.761 -2.417 0.218", "H -1.096 -1.841 2.469", "H -0.721 1.951 -0.408", "H -1.158 1.465 3.096", "H 0.259 1.971 3.384", "H -0.105 1.969 1.031", "H -2.156 0.607 -1.841", "H -2.182 2.107 -2.221", "H -1.744 -1.145 -3.363", "H -2.119 -1.808 -2.031"], "intermediate 1": ["F 1.176 -2.551 -0.123", "Ge 0.554 -0.749 -0.297", "Si 2.260 0.348 0.976", "Si 0.706 -0.642 -2.688", "Si -1.606 -1.058 0.690", "O -0.228 1.633 -0.487", "O -1.090 2.736 1.890", "O 1.298 -3.329 2.482", "O -2.298 1.644 -2.296", "H 1.649 1.115 2.091", "H 3.020 1.282 0.108", "H 3.196 -0.660 1.538", "H 1.010 0.739 -3.137", "H 1.793 -1.551 -3.134", "H -0.570 -1.083 -3.306", "H -1.718 -0.264 1.940", "H -2.659 -0.611 -0.258", "H -1.820 -2.494 1.007", "H 1.279 -3.072 1.535", "H -0.551 2.037 0.353", "H -1.369 2.009 2.469", "H -0.342 3.142 2.356", "H -0.976 1.701 -1.126", "H 2.007 -2.791 2.863", "H -2.719 0.772 -2.226", "H -2.002 1.697 -3.219"], "saddle 1": ["F 1.218 3.107 0.642", "Ge 0.788 1.354 0.796", "Si 2.779 0.310 1.664", "Si -1.474 1.358 1.630", "Si -0.074 -2.305 1.436", "O -1.879 -0.794 -2.956", "O 0.743 0.961 -1.031", "O -1.420 1.787 -2.201", "O 0.513 -1.395 -1.526", "H 2.906 -1.050 1.096", "H 2.664 0.271 3.139", "H 3.921 1.162 1.253", "H -2.099 2.631 1.196", "H -1.432 1.281 3.108", "H -2.188 0.200 1.050", "H 0.792 -3.348 2.120", "H 0.114 -1.176 2.445", "H -1.444 -2.776 1.888", "H -2.634 -1.220 -2.522", "H -1.088 -1.162 -2.509", "H -0.060 1.371 -1.503", "H 0.694 -0.187 -1.301", "H -1.285 2.337 -2.988", "H -1.699 0.898 -2.542", "H 1.329 -1.818 -1.846", "H 0.313 -1.796 -0.537"], "the products' complex": ["F -2.804 -2.332 0.128", "Ge -1.398 -1.190 0.304", "Si -1.120 -0.966 2.684", "Si 0.223 -2.029 -1.274", "Si 2.790 -0.140 1.362", "O -0.523 2.533 0.427", "O -2.114 0.372 -0.262", "O -1.461 0.750 -2.864", "O 0.768 2.081 -1.972", "H -0.192 0.161 2.947", "H -0.564 -2.229 3.224", "H -2.451 -0.688 3.276", "H 0.863 -3.234 -0.693", "H -0.481 -2.374 -2.531", "H 1.238 -0.976 -1.514", "H 3.915 -0.379 0.425", "H 1.920 -1.343 1.397", "H 3.316 0.120 2.724", "H 0.402 2.278 -1.075", "H -1.141 1.777 0.280", "H -1.991 0.500 -1.240", "H 0.032 2.254 1.171", "H -0.639 1.261 -2.653", "H -2.026 1.365 -3.355", "H 1.993 1.021 0.903", "H 1.446 1.405 -1.819"], "saddle 2": ["F 1.232 1.175 1.694", "Ge 0.422 -0.382 1.268", "Si 2.157 -2.002 0.877", "Si -1.543 -0.543 2.657", "Si -1.295 -2.678 -0.798", "O 2.064 1.567 -1.750", "O 0.468 3.805 -1.518", "O -1.532 2.283 -0.536", "O -0.101 0.190 -0.478", "H 1.574 -3.348 1.081", "H 2.631 -1.821 -0.514", "H 3.250 -1.750 1.847", "H -1.341 0.336 3.834", "H -1.685 -1.956 3.072", "H -2.705 -0.096 1.855", "H -1.690 -3.447 0.442", "H -0.461 -3.718 -1.511", "H -2.584 -2.755 -1.586", "H -0.752 1.004 -0.511", "H 1.389 0.941 -1.417", "H -2.260 2.255 -1.176", "H 0.865 4.396 -0.859", "H 2.237 1.288 -2.662", "H -0.869 2.930 -0.904", "H -0.592 -0.745 -0.773", "H 1.120 3.070 -1.633"]}, "notes_on_the_results": {"doubts": ["For intermediate 1: a further imaginary mode of 132i cm⁻¹ remained, though it was pushed along that mode and relaxed again."]}, "run_times": ["search by a learned potential (OrbMol-v2) plus a model of solvation (26 atoms): 590 s on 32 vCPUs (AMD EPYC).", "convergence of saddles, with the descents to their ends, by B3LYP-D4 in C-PCM water, in PySCF, 17 runs (26 atoms): 124 to 3,663 s each on 8 vCPUs (AMD EPYC, Intel Xeon).", "relaxation of the lowest candidates by B3LYP-D4 in C-PCM water, in PySCF, 4 runs (26 atoms): 226 to 537 s each on 8 vCPUs (AMD EPYC).", "vibrations by B3LYP-D4 in C-PCM water, in PySCF, 7 runs (14 to 26 atoms): 138 to 863 s each on 16 vCPUs (AMD EPYC, Intel Xeon).", "def2-TZVPD single points in PySCF, in four functionals in SMD water, and in ωB97M-V also in C-PCM and a vacuum, 15 runs (3 to 26 atoms): 18 to 1,154 s each on 4 vCPUs (AMD EPYC, Intel Xeon).", "search by a learned potential (OrbMol-v2) plus a model of solvation, 3 runs (12 to 14 atoms): 20 to 287 s each on 16 vCPUs (AMD EPYC).", "relaxation of the lowest candidates by B3LYP-D4 in C-PCM water, in PySCF, 5 runs (3 to 14 atoms): 15 to 133 s each on 4 vCPUs (AMD EPYC).", "vibrations by B3LYP-D4 in C-PCM water, in PySCF, 4 runs (3 to 12 atoms): 7 to 341 s each on 4 vCPUs (AMD EPYC, Intel Xeon).", "search by a learned potential (OrbMol-v2) plus a model of solvation, 2 runs (3 to 5 atoms): 10 to 16 s each on 4 vCPUs (AMD EPYC)."]}